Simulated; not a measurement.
{"formula": "ZnSnN2", "space_group": "I-42d", "property": "point defect", "of": {"defect": "Sn vacancy"}, "method": {"name": "r²SCAN supercell at one k-point, searched from several starting structures in PBEsol, corrected for its size, and set against HSE06's band edges", "program": "VASP 6.6.1, with our DFT code for the band edges and the permittivity, and pydefect 0.10.1 for the correction", "known_error": "This sort of defect wasn't checked systematically, but donors' levels deeper than 0.1 eV were 0.4 eV from measured ones on average, and anion vacancies' 0.6 eV; formation energies were 0.5 eV off for Schottky and Frenkel pairs, nearly all in halides, and a like calculation of neutral oxygen vacancies was 0.8 eV off."}, "notes": ["Charges from +2 to −4 were calculated, in a supercell of 64 atoms whose images lie 9.5 Å apart. There, at one mean-value k-point, away from Γ, VASP relaxed 45 defect structures with PBEsol, and then, with r²SCAN, the best at each charge that the defect held. A relaxation stops, often at its first step in the second functional, once it is predicted to gain under 4 meV more in the first or 8 meV in the second, and that gain is counted. One that runs out of steps may have up to 50 meV left. The size correction (after Kumagai and Oba) uses a static permittivity of 12.5 to 12.8 by axis, from our DFT code's perturbation theory with r²SCAN. That functional gives this crystal a direct gap of only 0.39 eV, so the permittivity is a rough one, from a coarse k-mesh that avoids the points of high symmetry.", "At a charge of −2 or above, the vacancy's holes can bond the anions around it in many ways. So further starting structures brought those anions together, or moved one towards the empty site. The most promising new structures, if any, were also relaxed in r²SCAN, and count where it finds them clearly lower. A still lower one isn't ruled out."], "caution": "Some of these results are doubtful; see the notes after them.", "values": {"host_band_gap_eV": 1.17, "stable_charges": [2, 1, 0], "further_charges_may_be_stable": true, "transition_levels": [{"charges": "+2/+1", "above_valence_band_eV": 1.13, "below_conduction_band_eV": 0.04}, {"charges": "+1/0", "above_valence_band_eV": null, "below_conduction_band_eV": null}], "formation_energy_with_fermi_level_at_valence_band_top_eV": {"+2": 3.21, "+1": 4.35, "0": null}, "formation_energy_with_fermi_level_in_mid_gap_eV": 4.38, "growth_for_these_energies": {"chemical_potentials_from_elements_at_0_K_eV": {"Sn": 0.0}, "in_equilibrium_with": ["elemental Sn", "elemental Zn"]}, "unpaired_electrons": {"+2": 0, "+1": 1}}, "structure": {"cell": {"a": 4.745, "c": 9.575}, "sites": [["Zn", "4a", 0, 0, 0], ["Sn", "4b", 0, 0, 0.5], ["N", "8d", 0.2468, 0.25, 0.125]], "relaxed_in": "r²SCAN", "starting_structure": "a calculated one from the Open Quantum Materials Database"}, "ground_state": {"method": "r²SCAN", "program": "our DFT code", "energy_above_hull_meV_per_atom": 8, "magnetic_order": "none"}, "notes_on_the_results": {"notes": ["Aligned by the mean electrostatic potential, HSE06's valence-band top lies 0.58 eV below r²SCAN's, and its conduction-band bottom 0.19 eV above r²SCAN's, whose gap is 0.41 eV with the supercell's settings. These values leave out spin–orbit coupling, which hardly changes the ground state's gap. Unless it is said below, a deep level stays put while those edges move, so its depth changes by that edge's shift.", "The level (+1/0) isn't given: a further electron may well be held like the one before it, but this method can't show how deeply. It isn't known whether the defect can turn negative.", "At a charge of +1, with one unpaired electron and 74% of the atoms' spin on one N, one N atom nearby moves 2.4 Å, into the empty site, and then has 2 N at 1.31 Å. At a charge of +2, one N atom nearby moves 2.7 Å, into the empty site, and then has 3 N at 1.38 Å.", "By these energies the crystal can't form from N₂ at 1000 K and 1 bar (−1.03 eV for N), so the growth that needs the least of that gas is taken, whether or not it is the best.", "These further numbers aren't settled. By r²SCAN's own states, at +2, +1, 0, −1, −2, −3 and −4, (+1/0) lies 0.16 eV inside the conduction band.", "These numbers aren't settled, and are only for information. With the Fermi level at the valence-band top, the formation energy came out at 5.51 eV or less at a charge of 0 and 15.01 eV at −4. A bound isn't a run's energy, but that of the next charge with a weakly bound carrier added.", "With the Fermi level at the valence-band top, the formation energy is 8.01 eV at a charge of −1, 9.97 eV at −2 and 12.16 eV at −3. By these runs those charges are never stable, and in a larger cell the defect may not keep them.", "At a charge of +2 it has in effect become N on Sn's site beside a vacancy of N. No barrier to that change was calculated, so a plain vacancy may persist, with other levels. Only the nearest neighbours are listed, so longer bonds may be left out.", "The remaining notes are on the crystal's structure and ground state.", "The crystal lies 8 meV per atom above another structure of this formula, one from the Materials Project in space group Pna2_1.", "In r²SCAN, a gap as narrow as this crystal's is often half the real one, or less."]}, "run_times": {"this_property": ["Our DFT code, r²SCAN single point (8 atoms, 75 k-points): 5 s on 4 vCPUs (AMD EPYC).", "Our DFT code, HSE06 single point (8 atoms, 147 k-points): 7.5 min on 16 vCPUs (AMD EPYC).", "Our DFT code, r²SCAN single point with band energies (8 atoms, 6×6×6 k-mesh, bands at 4 k-points): 9 s on 4 vCPUs (AMD EPYC).", "Our DFT code, r²SCAN DFPT permittivity and Born charges with their ground state (8 atoms, 75 k-points): 3.1 min on 4 vCPUs (AMD EPYC).", "Our DFT code, r²SCAN DFPT Γ-point phonons with their ground state (8 atoms, 75 k-points): 10 min on 4 vCPUs (AMD EPYC).", "pydefect, finite-size charge corrections, 42 runs: 2 to 4 s each on 4 vCPUs, summing to 1.8 min.", "Its runs, timed or not, include those on the perfect crystal, and any on an element, but not those behind its hull of competing phases."]}}